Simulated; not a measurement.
{"formula": "Ag3NSeO3", "space_group": "R3c", "property": "point defect", "of": {"defect": "O vacancy"}, "method": {"name": "HSE06 supercell at one k-point, with the atoms held where r²SCAN left them after a search in PBEsol, and corrected for its size", "program": "VASP 6.6.1, with our DFT code for the band gap and the permittivities, and pydefect 0.10.1 for the correction", "known_error": "Seven anion vacancies' levels were 0.5 eV from measured ones on average."}, "notes": ["Charges from +2 to 0 were calculated, in a supercell of 64 atoms whose images lie 10.5 Å apart. There, at one mean-value k-point, away from Γ, VASP relaxed four defect structures with PBEsol, and then, with r²SCAN, the best at each charge that the defect held. A relaxation stops, often at its first step in the second functional, once it is predicted to gain under 4 meV more in the first or 8 meV in the second, and that gain is counted. One that runs out of steps may have up to 50 meV left. The size correction (after Kumagai and Oba) uses a static permittivity of 8.1 to 10.6 by axis.", "VASP then ran HSE06 on one of the defect's structures and on the perfect cell, with the atoms held. Those are the states that were stable in r²SCAN or might become so, and the hybrid hasn't tested any other charge. The valence-band top is the perfect cell's highest level, moved by r²SCAN's step from its k-point to the true top, and the gap of 1.9 eV is HSE06's by our DFT code.", "The remaining notes are on the crystal's structure and ground state.", "r²SCAN puts Cu's and Ag's filled d levels too high, so such a compound's gap is typically 0.8 to 1.5 eV too narrow, and can close."], "caution": "Some of these results are doubtful; see the notes after them.", "values": {"host_band_gap_eV": 1.85, "stable_charges": [0], "further_charges_may_be_stable": true, "transition_levels": []}, "structure": {"cell": {"a": 8.462, "c": 11.555}, "sites": [["Ag", "18b", 0.0609, 0.2614, 0], ["N", "6a", 0, 0, 0.068], ["Se", "6a", 0, 0, 0.2174], ["O", "18b", 0.0733, 0.2086, 0.2726]], "relaxed_in": "r²SCAN", "starting_structure": "a measured one from the Crystallography Open Database"}, "ground_state": {"method": "r²SCAN", "program": "our DFT code", "energy_above_hull_meV_per_atom": 327, "magnetic_order": "none"}, "notes_on_the_results": {"notes": ["The defect is neutral at every Fermi level, with no level found in the gap. No positive state was found to be stable in the gap. No negative state was found to be stable in the gap.", "Counting from the valence-band top, the study from r²SCAN's energies, in the same gap, has no level in the gap.", "At a charge of 0, its nearest Se (at first 1.68 Å away) moves about 0.3 Å inwards.", "No run was made at a negative charge, since the search stops where PBEsol shows no level of the defect's own for more electrons, so such a state isn't ruled out.", "The study in r²SCAN has these doubts, which the hybrid hasn't tested. At a charge of +2, the Se that has lost its O may regain a fourth bond by sharing an anion from nearby. Two thirds of such vacancies relaxed to that form in our runs, but no starting structure had it, and this one may have missed it. Of eight that missed it and were repeated in a larger supercell, two reached it there, in zircon-type YVO₄ and ScVO₄, and their energies fell by 1.7 and 1.0 eV. So here the energy at +2 may be too high, and a level too low or missing."]}, "run_times": {"this_property": ["Our DFT code, r²SCAN single point (16 atoms, 50 k-points): 12 s on 4 vCPUs (AMD EPYC).", "Our DFT code, HSE06 single point (16 atoms, 80 k-points): 56 s on 16 vCPUs (AMD EPYC).", "Our DFT code, r²SCAN single point with band energies (16 atoms, 108 k-points, bands at 4 k-points): 10 s on 4 vCPUs (AMD EPYC).", "Our DFT code, r²SCAN DFPT Γ-point phonons, permittivity and Born charges with their ground state (16 atoms, 108 k-points, further k-points of its own for the field's response): 1.9 min on 16 vCPUs (AMD EPYC).", "pydefect, finite-size charge corrections, 3 runs: 2 to 3 s each on 4 vCPUs (AMD EPYC), summing to 8 s.", "Its runs, timed or not, include those on the perfect crystal, and the semilocal search for the defect's structures."]}}